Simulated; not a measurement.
{"formula": "Gd2(CO3)3", "space_group": "I2_13", "property": "Mössbauer parameters", "of": {"nucleus": "155Gd"}, "method": {"name": "r²SCAN", "program": "dft", "known_error": "In our tests its isomer shifts missed 17 measured ones by 0.02 mm/s on average, of a range of 0.7."}, "notes": ["The parameters are for atoms at rest. Velocities are for the γ ray of 86.5 keV. The coupling is eQVzz, for the ground level's tabulated quadrupole moment Q of +1270 mb (Stone, IAEA, INDC(NDS)-0833, 2021).", "The isomer shift is against a source in SmPd₃, from the density at the nucleus by a straight line that is fitted to the measured shifts of 17 sites. Thirteen of those sites are in closely related silicides, and none is in an oxide. In our tests on three metals, Vzz was 0.4 to 1.6 times the measured one.", "Spin–orbit coupling is left out, which can move the gradients at and beside Gd. In our tests it moved some heavy elements' by next to nothing, and Bi's in Bi₂Se₃ by over half.", "The gradients are those of the magnetic state, whose order, uneven filling of the orbitals or slight distortion can give a site a gradient or an asymmetry that the structure's symmetry forbids.", "The remaining notes are on the crystal's structure and ground state.", "The gap in r²SCAN is typically 20 to 30% too narrow, by our tests.", "r²SCAN can choose the wrong magnetic order, or give one to a crystal that really has none."], "caution": "The crystal's structure or ground state is in some doubt; see the notes after the results.", "structure": {"cell": {"a": 9.224}, "sites": [["Gd", "8a", 0.0272, 0.0272, 0.0272], ["C", "12b", 0.335, 0, 0.25], ["O", "12b", 0.4744, 0, 0.25], ["O", "24c", -0.0046, 0.129, 0.2681]], "relaxed_in": "r²SCAN", "starting_structure": "a guess, made by putting other elements into another crystal's structure, and relaxing or resizing it with learned potentials"}, "values": {"sites": {"Gd": {"isomer_shift_mm_per_s": 0.62, "quadrupole_coupling_mm_per_s": 3.7, "Vzz_1e21_V_per_m2": 8.4, "asymmetry": 0, "Vzz_axis": "along ⟨111⟩"}}}, "ground_state": {"method": "r²SCAN", "program": "dft", "energy_above_hull_meV_per_atom": 0, "magnetic_order": "ferromagnetic", "kind_of_order_is_decided_in_this_method": false}, "notes_on_the_results": {"notes": ["No hyperfine field is given, since in our tests at Eu and Gd its contact part was 3 to 8 times the whole measured field.", "The remaining notes are on the crystal's structure and ground state.", "The magnetic order is undecided, since the lowest states are too close to rank with confidence."]}, "run_times": {"this_property": ["r²SCAN single point with electric field gradients (28 atoms, 5×5×5 k-mesh, spin-polarised): 45 s on 16 vCPUs (Intel Xeon)."]}}